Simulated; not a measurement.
{"step": "cyclo[CCCH2CHCHCHCHCH]* → cyclo[CCCH2CCHCHCHCH]* + H*", "face": "θ-CuAl₂(101)", "about": "Part of a network of reactions for the thermal atomic layer deposition of CuAl2 on itself. The slab was cut from the crystal at rev-vdW-DF2's lattice (a = 6.044, c = 4.870 Å), and is 6.3 Å thick, with its lowest 42% of atoms held and Al and Cu outermost. In rev-vdW-DF2 its surface energy is 20% above that of the lowest face that was tried, (001), at chemical potentials midway between those of the film's equilibria with its two neighbouring solids. In rev-vdW-DF2's tests of this slab with Cl, CO and an adatom, a finer k-mesh than the energies' moved an energy of adsorption by up to 0.03 eV (2.5%), a wider cell (where the site was the same) by 0.01 eV (1.1%), and more held layers by 0.11 eV (10.4%), where the percentages are of those energies' mean size. By rev-vdW-DF2's static energies this ending would take up more Al even at the film's Al-poor limit, so a lone fragment here binds to a face that would probably be partly covered. The film is taken to be this form of the crystal, though it may grow in another, or be amorphous.", "method": "Plane-wave PAW DFT in our DFT code. rev-vdW-DF2 made the structures and vibrations, from starts that learned potentials proposed, and r²SCAN+rVV10, optB88-vdW and RPBE are single points on those structures. optB88-vdW is close kin to rev-vdW-DF2, so their agreement shows little, and RPBE has no dispersion, so it binds large fragments too weakly. A star marks what is adsorbed. Each fragment is alone in its cell on a clean face, where a film that grows is crowded and rough. Energies are electronic, with no zero-point energy unless they say so. The slab is Al48Cu24, with its lowest 30 atoms held, in a cell of 1.41 nm² by 25 Å, with a dipole correction. Its k-mesh is 2×2 shifted for structures and 3×3 shifted for energies, which are extrapolated from a Gaussian smearing of 0.2 eV. Each energy had a search for lower electronic states. rev-vdW-DF2's also tested for a magnet, and the other methods have spin only where it found one. Wavenumbers are with the slab held still, so by the reduced mass the stretch of a bond to one of its atoms is too low, by up to about half where that atom is much the lighter. Reactants and products are each at their lowest found, and apart, from runs that aren't among those timed here. Atoms count as bonded within 1.22 times the sum of their covalent radii plus 0.1 Å, and hollows of different stacking aren't told apart.", "search": "The learned potential PET-MAD began 18 scans and 40 guesses with the bonds half made, and refined the lowest, which it also tried at 24 other places. Another learned potential climbed from 32 copies of the lowest tops. DFT tried 2 of the lowest paths, and a lower one may exist. Moves between sites and conformers are taken to be faster than the step. One calculator jumped between all these structures, which is the likely cause of any warning on its trajectory's energy.", "known_errors": ["Against 15 barriers of small molecules on Ru, Rh, Ir and NiAl, derived from measurements (three are those of functionals that match molecular beams, one of them RPBE), the mean absolute error was 0.41 eV (46% of the mean size) in rev-vdW-DF2, 0.50 (55%) in r²SCAN+rVV10, 0.35 (39%) in optB88-vdW and 0.16 (18%) in RPBE. On average rev-vdW-DF2 put the 7 from the gas 0.56 eV (77%) too low, the 5 splittings on the surface 0.29 eV (31%) too low and the 3 recombinations 0.28 eV (22%) too high. In rev-vdW-DF2, 29 differences between them of over 0.2 eV (0.87 on average) were 58% off, and 86% had the right sign. So rev-vdW-DF2 missed our pass mark (0.2 eV and 25%, with differences under 50% off and 85% right in sign). RPBE met it. Trends between faces are barely tested. No measured case had a halogen, a precursor or a large ligand, or was on Mo or a silicide.", "A random 162 steps were searched again on PET-MAD alone, about three times as hard and from another seed. In rev-vdW-DF2 its top was over 0.1 eV lower (about 14% of a typical barrier) in 24, and that much higher in 11. Only 10 of the lower ones were converged saddles that lead to the products, and those were at most 0.5 eV lower.", "As a test of the program alone, VASP made r²SCAN+rVV10 single points on the same structures for 1099 steps of smaller fragments without spin. Its barriers differed from our DFT code's by a mean 0.004 eV (0.6% of their mean size), and by at most 0.03."], "outcome": "The top is a saddle that was converged on DFT's forces, with a negative curvature along its mode. DFT relaxations from its two sides gave the structures before and after it. Those could stop at 0.05 eV/Å, so either may be a shelf and no true minimum.", "top_above_the_reactants_eV": {"rev-vdW-DF2": 1.71, "r²SCAN+rVV10": 1.75, "optB88-vdW": 1.74, "RPBE": 1.72, "range": "0.04 eV, 2% of their mean size (0.04 eV without RPBE)"}, "reaction_energy_eV": {"rev-vdW-DF2": 0.86, "r²SCAN+rVV10": 0.75, "optB88-vdW": 0.88, "RPBE": 0.87, "range": "0.13 eV, 15% of their mean size (0.13 eV without RPBE)", "signs": "agree"}, "rates": {"about": "By transition-state theory, at kT/h over the highest in free energy of the top and the two sides, with no tunnelling, diffusion or count of equivalent paths. Where two fragments meet, a constant is per site, and is to be multiplied by both coverages. The adsorbate's atoms vibrate harmonically on a rigid slab, with imaginary modes and those under 50 cm⁻¹ raised to that, which understates the entropy of what is loosely bound.", "°C": [200, 300, 400], "forward": {"rev-vdW-DF2_zero_point_change_to_the_top_eV": -0.21, "rev-vdW-DF2_prefactor_over_the_top_at_300_°C_per_s": "1.1e+13", "log10_rate_constant_per_s": {"rev-vdW-DF2": [-3.1, -0.2, 1.8], "r²SCAN+rVV10": [-3.5, -0.5, 1.6], "optB88-vdW": [-3.4, -0.5, 1.6], "RPBE": [-3.2, -0.3, 1.8], "range": [0.4, 0.3, 0.2], "range_without_RPBE": [0.4, 0.3, 0.2]}}, "backward": {"rev-vdW-DF2_zero_point_change_to_the_top_eV": -0.06, "rev-vdW-DF2_prefactor_over_the_top_at_300_°C_per_s": "8.5e+12", "log10_rate_constant_per_s": {"rev-vdW-DF2": [4.5, 6.0, 7.1], "r²SCAN+rVV10": [2.8, 4.6, 5.9], "optB88-vdW": [4.4, 5.9, 7.0], "RPBE": [4.4, 5.9, 7.0], "range": [1.7, 1.4, 1.2], "range_without_RPBE": [1.7, 1.4, 1.2]}}}, "in_rev-vdW-DF2": {"apart": {"cyclo[CCCH2CHCHCHCHCH]*": "C to 1 Al and 1 Cu (×2); C to 1 Al", "cyclo[CCCH2CCHCHCHCH]*": "C to 1 Al (×2); C to 1 Al and 1 Cu", "H*": "H to 1 Al and 1 Cu"}, "along_the_path": {"before": {"eV_against_the_top_on_the_structures_mesh": -1.72, "parting_C6–H7_Å": 1.1, "bonded": "C to 1 Al and 1 Cu (×2); C to 1 Al"}, "top": {"eV_against_the_top_on_the_structures_mesh": 0.0, "parting_C6–H7_Å": 1.74, "bonded": "C to 1 Al and 1 Cu (×2); C to 1 Al; H to 1 Al"}, "after": {"eV_against_the_top_on_the_structures_mesh": -0.73, "parting_C6–H7_Å": 2.79, "bonded": "C to 1 Al; C to 1 Al and 1 Cu (×2); H to 1 Al and 1 Cu"}}, "at_the_top": {"bonds_to_the_slab_Å": {"C1–Al(s)": [2.06], "C1–Cu(s)": [2.24], "C2–Al(s)": [2.02], "C2–Cu(s)": [2.19], "C6–Al(s)": [1.95], "H7–Al(s)": [1.91]}, "own_bonds_Å": {"C1–C2": 1.39, "C2–C3": 1.53, "C3–C6": 1.52, "C6–C8": 1.42, "C8–C10": 1.38, "C10–C12": 1.43, "C1–C14": 1.45, "C12–C14": 1.38}, "bader_charge_e": -2.11, "bader_charges_e": {"C1": -0.68, "C2": -0.67, "C3": 0.03, "C6": -0.59, "C8": -0.04, "C10": -0.02, "C12": -0.02, "C14": -0.03}, "work_function_eV": {"clean": 4.6, "with_it": 4.26}, "d_band_centre_of_the_bonded_atoms_when_clean_eV": -3.3, "largest_move_of_a_slab_atom_Å": 0.34, "wavenumbers_cm-1": "1118i 69 87 144 154 205 277 285 308 334 353 466 505 588 614 676 722 742 792 824 853 881 920 925 962 1001 1014 1056 1136 1176 1189 1260 1286 1373 1403 1415 1428 1467 1533 2904 2959 3008 3014 3033 3051", "structure_Å": "C1 0.00 0.00 1.43; C2 1.32 -0.33 1.13; C3 2.12 -1.27 2.02; H4 3.21 -1.14 1.85; H5 1.92 -1.10 3.09; C6 1.69 -2.66 1.60; H7 2.83 -3.89 1.14; C8 0.72 -3.36 2.37; H9 0.73 -4.45 2.28; C10 -0.28 -2.85 3.18; H11 -0.84 -3.61 3.73; C12 -0.82 -1.54 3.34; H13 -1.56 -1.49 4.15; C14 -0.75 -0.37 2.61; H15 -1.45 0.41 2.95; Cu(s) 0.07 -1.30 -0.39; Al(s) -0.96 1.15 0.01; Al(s) 2.22 0.41 -0.53; Al(s) 1.80 -3.14 -0.28"}}, "run_times": ["a search for a fragment's poses with the learned potential PET-MAD (87 atoms): 638 s on 16 vCPUs (AMD EPYC).", "a search for a step's saddles with the learned potential PET-MAD (87 atoms): 424 s on 16 vCPUs (AMD EPYC).", "rev-vdW-DF2 search for a saddle and its ends in our DFT code, with the learned potential PET-MAD choosing the steps (87 atoms): 599 s on 16 vCPUs (AMD EPYC).", "rev-vdW-DF2 relaxation of a slab in our DFT code (72 atoms): 53 s on 16 vCPUs (Intel Xeon).", "rev-vdW-DF2 single point on a slab in our DFT code, with a search for lower electronic states, 3 runs (72 to 87 atoms): 18 to 295 s each on 16 vCPUs (AMD EPYC, Intel Xeon).", "r²SCAN+rVV10 single point on a slab in our DFT code, with a search for lower electronic states, 2 runs (72 to 87 atoms): 169 to 322 s each on 16 vCPUs (AMD EPYC, Intel Xeon).", "optB88-vdW single point on a slab in our DFT code, with a search for lower electronic states, 2 runs (72 to 87 atoms): 32 to 65 s each on 16 vCPUs (AMD EPYC, Intel Xeon).", "RPBE single point on a slab in our DFT code, with a search for lower electronic states, 2 runs (72 to 87 atoms): 27 to 42 s each on 16 vCPUs (AMD EPYC).", "searches for saddles and their ends with a learned potential, and not DFT (87 atoms): 26 s on one shared H100.", "rev-vdW-DF2 force constants of an adsorbate by finite differences in our DFT code, 3 runs (87 atoms): 360 to 1,430 s each on 16 vCPUs (AMD EPYC, Intel Xeon)."]}